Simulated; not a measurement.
{"formula": "NaAgTcCl6", "space_group": "P-31c", "property": "band gap", "method": {"name": "HSE06, without phonons or spin–orbit coupling", "program": "dft", "known_error": "In our one test on a magnet of a 4d or 5d metal HSE06's gap was about 2 eV wider than the measured one, and in 44 magnetic insulators of 3d metals it missed by 0.7 eV on average."}, "notes": ["Whether the gap is direct is judged in the zone of the magnetic cell, which is twice as large as the crystal's primitive cell and folds its bands.", "Excitations within a partly filled d shell can absorb light far below this gap.", "The remaining notes are on the crystal's structure and ground state.", "r²SCAN can choose the wrong magnetic order, or give one to a crystal that really has none."], "values": {"band_gap_eV": 2.76, "gap_type": "indirect", "least_direct_gap_eV": 2.83}, "structure": {"cell": {"a": 6.592, "c": 11.436}, "sites": [["Na", "2c", "1/3", "2/3", 0.25], ["Ag", "2b", 0, 0, 0], ["Tc", "2d", "2/3", "1/3", 0.25], ["Cl", "12i", 0.0421, 0.3719, 0.6294]], "relaxed_in": "r²SCAN", "starting_structure": "a calculated one from the Alexandria database"}, "ground_state": {"method": "r²SCAN", "program": "dft", "energy_above_hull_meV_per_atom": 14, "band_gap_eV": 1.7, "magnetic_order": "antiferromagnetic"}, "run_times": {"this_property": ["HSE06 single point with band energies (36 atoms, 8 k-points, bands at 6 k-points, spin-polarised): 3.1 min on 32 vCPUs (Intel Xeon)."]}}